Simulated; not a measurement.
{"subject": "A step of wet etching: the Ge–Si bond of GeH₂(SiH₃)–SiH₃, attacked in water by OH⁻, with 4 further water molecules", "context": "The cluster is a free molecule that stands for one site of SiGe, with no lattice to hold it. The etchant is met in TMAH, KOH and ammonia baths. Clusters and etchants are crossed systematically, so this needn't be a workable etch, and one step's rate isn't a film's etch rate.", "cluster_smiles": "[SiH3][GeH2:1][SiH3:2]", "etchant_smiles": "[OH-:3]", "numbered_atoms": "1 is the centre, 2 leaves it, and 3 or an atom like it attacks. Protons on N, O, S and halogens are free to move, so the names are of the starting forms.", "total_charge": -1, "method": {"search": "A learned potential (OrbMol-v2), with a correction for the solvent that we fitted to DFT, searched at random for the complexes, intermediates and saddles, with protons passing directly or by way of the other molecules. It kept only paths on which the named etchant breaks the named bond, though a water may bind the centre too, and which leave the cluster's other bonds whole. So an attack by another of the molecules, on another bond or on a capping group may be faster. Most of that search ran on a quicker network that we taught to copy the potential, which then refined the lowest. All structures are closed shells, so no path by way of radicals, or of the solid's own electrons and holes, was searched.", "structures_and_vibrations": "B3LYP-D4 in PySCF, in a C-PCM continuum of water with SMD's radii (but at least 2 Å for metals), then converged the lowest candidates, followed each saddle downhill to both its ends by relaxations in short steps, and gave the vibrations, by differences of its forces. Its basis is def2-SVP on H to F, and def2-TZVP on heavier atoms without the main groups' f functions, with diffuse functions on N, chalcogens and halogens. Every structure, vibration and energy here is from DFT or beyond. ", "energies": "Final energies are single points by PySCF, in the def2-TZVPD basis with density fitting, in SMD's continuum of water at 25 °C, with SMD18's radii for Br and I and at least 2 Å for each metal. Elements past Kr have def2's scalar-relativistic core potentials, and there is no other relativity, no spin–orbit coupling and no counterpoise correction. The second continuum is C-PCM, with 1.2 times the van der Waals radii (1.32 Å for H, and at least 2.4 Å for metals) and no surface tensions. The values in a vacuum are on the same structures. There most ions with two or more negative charges don't bind their last electrons, which only the basis holds in. CCSD(T) is a composite estimate of its basis limit in a vacuum, with ωB97M-V's solvation energy added: Hartree–Fock in quadruple zeta, MP2's correlation extrapolated from triple and quadruple zeta (both by PySCF), and Psi4's DLPNO-CCSD(T) less its local MP2 in triple zeta, with its normal cut-offs, but for a tight one on pairs and looser ones on triples. The bases are jun-cc-pV(n+d)Z for H, B to F and Al to Cl, cc-pwCVnZ for the d block, and aug-cc-pwCVnZ less its highest diffuse shell for the heavier p block, with core potentials from Cu on. The d block's outer cores and the heavier p block's d shells are correlated, and other cores are frozen. On 14 small reactions of ours, the local approximation was 0.014 eV (0.6% of their mean size) from canonical CCSD(T) on average, and at most 0.04 eV (3%), and bound every complex a little too weakly.", "charges_and_bond_orders": "Charges, Wiberg's bond orders (both in intrinsic atomic orbitals) and frontier levels are ωB97M-V's in SMD. Atoms are numbered by their lines in that point's own structure, and angles are in degrees.", "free_energies": "A free energy adds to each method's energy the zero-point and thermal terms of a rigid rotor and harmonic oscillator, with Grimme's free-rotor entropy for soft modes, at 1 mol/L. Each state is the lowest arrangement that was found for it, with no symmetry number or entropy of conformers, so values are for one bond. Changes of conformer and of hydrogen bonds, the moves of protons away from an intermediate's centre or within the reactants' and products' complexes, and a metal's uptake of water are all taken to be fast.", "barriers_and_rates": "The barrier is the largest rise in free energy along the path, from the separate reactants, their complex, or any intermediate that is reached before that rise's top. B3LYP-D4, with estimated thermal terms, judges which minima off the path are so reached. But where such a minimum seemed deep enough to raise the barrier, and its way in lay within about 30 kJ/mol of that top, ωB97M-V at 25 °C settles it for all methods. Every method's barrier is along the path that is lowest by ωB97M-V, which needn't be its own lowest. Rates are Eyring's, with no tunnelling or recrossing. The continuum is that of pure water at 25 °C at every temperature, which is a rough stand-in for a hot or concentrated bath, and its own entropy is counted in the energy. Bringing molecules together costs a gas's entropy here, so a barrier from the separate reactants probably grows too fast with temperature, by roughly 15 kJ/mol in 100 K, and these rates give no reliable activation energy."}, "known_errors": "These calculations missed their check against measurements, in every method. On 31 measured rates of molecules in water, ωB97M-V's barriers are 13 kJ/mol (17%) off on average, which is over a hundredfold in rate. It orders 49 of 53 clearly different pairs of molecules' rates rightly, but its differences are about as far off as the measured ones are large. Against 19 etch rates of Si, Ge and their compounds, each taken as one site's barrier, it's 27 kJ/mol (30%) off, and orders only 16 of 21 clear pairs rightly, so it doesn't predict selectivities. Its 22 activation energies are 30 kJ/mol (51%) too low on average. No molecule tested an oxidation, fluoride's attack on Si, or any bond of Si or Ge but Si–O, and nothing tested HfO₂, ZrO₂, a low-k film or any III–V compound but AlN. For bonds of Ge, ωB97M-V rightly makes SiGe slower than Si in TMAH, but with a barrier 40 kJ/mol (46%) too high. That of Ge in H₂O₂ is 57 (83%) too high, which wrongly makes it slower than Si there, though it really etches far faster. Water's own path also runs in such a bath, so a barrier above water's doesn't mean that this etchant slows the step. In our own tests, three new searches in place of the one, with an earlier and less thorough way of following them up, moved 102 barriers by 4 kJ/mol (6%) on average, 13 of them by over 10, and by at most 26. Converging and vibrating the structures again in a triple-zeta basis on every atom moved 21 smaller cases' barriers by 1.2 kJ/mol (1.4%) on average, and by at most 4. The forces leave out the grid's response. Adding it, on a finer grid, moved 34 structures' free energies by 0.3 kJ/mol on average (0.4% of a typical barrier), and by at most 3.", "separate_reactants": {"about": "The zero of every level is the cluster alone at 1 mol/L, and the etchant together with its waters at 1 mol/L, each in the continuum. The etchant's waters are arranged as in a further search, for forms with fewer hydrogen bonds, whose softer vibrations lower the free energy. ", "cluster": {"centre": "Ge2", "centre's_charge": 0.05, "centre's_neighbours": [{"atoms": "Ge2–Si3", "group": "SiH₃, which leaves", "length_ang": 2.391, "bond_order": 1.0, "charge": 0.44}, {"atoms": "Ge2–Si1", "group": "SiH₃", "length_ang": 2.391, "bond_order": 1.0, "charge": 0.44, "angle_from_the_leaving_atom": 111}, {"atoms": "Ge2–H7", "group": "H", "length_ang": 1.545, "bond_order": 0.97, "charge": -0.07, "angle_from_the_leaving_atom": 109}, {"atoms": "Ge2–H8", "group": "H", "length_ang": 1.545, "bond_order": 0.97, "charge": -0.07, "angle_from_the_leaving_atom": 109}], "highest_filled_eV": -9.633, "lowest_empty_eV": 1.108}, "etchant_with_its_waters": {"molecules": "OH⁻ + 4 H₂O", "highest_filled_eV": -9.997}}, "mechanism": "direct: no adduct of the new group was found to lie on the path", "lowest_path_found": [{"point": "the reactants' complex", "molecules": "GeSi₂H₈ + OH⁻ + 4 H₂O", "free_energy_at_25_C_kJ_per_mol": {"ωB97M-V": 35.2, "PBE0-D3(BJ)": 33.5, "r²SCAN-D4": 33.8, "LC-ωPBE-D3(BJ)": 36.7, "ωB97M-V in C-PCM": 41.0}, "energy_without_thermal_terms_by_ωB97M-V_kJ_per_mol": -24.4, "centre": "Ge2", "centre's_charge": 0.04, "centre's_neighbours": [{"atoms": "Ge2–Si3", "group": "SiH₃, which leaves", "length_ang": 2.393, "bond_order": 1.0, "charge": 0.44}, {"atoms": "Ge2–Si1", "group": "SiH₃", "length_ang": 2.391, "bond_order": 1.0, "charge": 0.43, "angle_from_the_leaving_atom": 113}, {"atoms": "Ge2–H12", "group": "H", "length_ang": 1.547, "bond_order": 0.97, "charge": -0.07, "angle_from_the_leaving_atom": 108}, {"atoms": "Ge2–H13", "group": "H", "length_ang": 1.547, "bond_order": 0.96, "charge": -0.07, "angle_from_the_leaving_atom": 110}]}, {"point": "held point 1", "what": "No lower saddle was found for this part, in which Ge2–O7 forms, Ge2–Si3 breaks and H23 moves from O7 to O4. In its place this is the structure relaxed with Ge2–Si3 held apart, from which DFT falls to the bonded side when it's let go.", "force_left_on_that_bond_eV_per_ang": 0.15, "free_energy_at_25_C_kJ_per_mol": {"ωB97M-V": 122.0, "PBE0-D3(BJ)": 126.4, "r²SCAN-D4": 131.6, "LC-ωPBE-D3(BJ)": 137.7, "ωB97M-V in C-PCM": 118.4}, "energy_without_thermal_terms_by_ωB97M-V_kJ_per_mol": 64.1, "centre": "Ge2", "centre's_charge": 0.63, "centre's_neighbours": [{"atoms": "Ge2–Si3", "group": "SiH₃, which leaves", "length_ang": 3.905, "bond_order": 0.06, "charge": -0.29}, {"atoms": "Ge2–Si1", "group": "SiH₃", "length_ang": 2.395, "bond_order": 0.97, "charge": 0.39, "angle_from_the_leaving_atom": 68}, {"atoms": "Ge2–O7", "group": "OH", "length_ang": 1.862, "bond_order": 0.68, "charge": -0.85, "hydrogen_bonds_accepted": 1, "angle_from_the_leaving_atom": 171}, {"atoms": "Ge2–H12", "group": "H", "length_ang": 1.534, "bond_order": 0.95, "charge": -0.09, "angle_from_the_leaving_atom": 88}, {"atoms": "Ge2–H13", "group": "H", "length_ang": 1.541, "bond_order": 0.94, "charge": -0.09, "angle_from_the_leaving_atom": 71}], "other_imaginary_modes_counted_as_real_per_cm": ["18i"]}, {"point": "intermediate 1", "what": "an intermediate with the bond broken and a new group on the centre", "molecules": "GeSiH₆O + SiH₃⁻ + 4 H₂O", "free_energy_at_25_C_kJ_per_mol": {"ωB97M-V": 111.2, "PBE0-D3(BJ)": 111.2, "r²SCAN-D4": 113.4, "LC-ωPBE-D3(BJ)": 126.8, "ωB97M-V in C-PCM": 105.9}, "energy_without_thermal_terms_by_ωB97M-V_kJ_per_mol": 53.3, "centre": "Ge2", "centre's_charge": 0.64, "centre's_neighbours": [{"atoms": "Ge2–Si3", "group": "SiH₃, which leaves", "length_ang": 4.191, "bond_order": 0, "charge": -0.28}, {"atoms": "Ge2–Si1", "group": "SiH₃", "length_ang": 2.394, "bond_order": 0.97, "charge": 0.41, "angle_from_the_leaving_atom": 70}, {"atoms": "Ge2–O4", "group": "OH", "length_ang": 1.84, "bond_order": 0.71, "charge": -0.81, "hydrogen_bonds_accepted": 2, "angle_from_the_leaving_atom": 50}, {"atoms": "Ge2–H12", "group": "H", "length_ang": 1.543, "bond_order": 0.94, "charge": -0.1, "angle_from_the_leaving_atom": 95}, {"atoms": "Ge2–H13", "group": "H", "length_ang": 1.538, "bond_order": 0.95, "charge": -0.09, "angle_from_the_leaving_atom": 148}]}, {"point": "saddle 1", "what": "Between the two ends of its descents, H18 moves from O5 to Si3.", "unstable_mode_per_cm": "1176i", "that_mode_mostly_changes": ["O5–H18", "Si3–H18"], "free_energy_at_25_C_kJ_per_mol": {"ωB97M-V": 126.3, "PBE0-D3(BJ)": 120.9, "r²SCAN-D4": 114.6, "LC-ωPBE-D3(BJ)": 136.6, "ωB97M-V in C-PCM": 121.4}, "energy_without_thermal_terms_by_ωB97M-V_kJ_per_mol": 77.7, "centre": "Ge2", "centre's_charge": 0.62, "centre's_neighbours": [{"atoms": "Ge2–Si3", "group": "SiH₃, which leaves", "length_ang": 4.126, "bond_order": 0, "charge": 0.01}, {"atoms": "Ge2–Si1", "group": "SiH₃", "length_ang": 2.395, "bond_order": 0.97, "charge": 0.4, "angle_from_the_leaving_atom": 131}, {"atoms": "Ge2–O5", "group": "OH", "length_ang": 1.809, "bond_order": 0.79, "charge": -0.88, "hydrogen_bonds_accepted": 2, "angle_from_the_leaving_atom": 43}, {"atoms": "Ge2–H12", "group": "H", "length_ang": 1.549, "bond_order": 0.93, "charge": -0.11, "angle_from_the_leaving_atom": 64}, {"atoms": "Ge2–H13", "group": "H", "length_ang": 1.548, "bond_order": 0.93, "charge": -0.12, "angle_from_the_leaving_atom": 116}], "other_changing_bonds": [{"atoms": "Si3–H18", "length_ang": 1.83, "bond_order": 0.56}, {"atoms": "O5–H18", "length_ang": 1.243, "bond_order": 0.39}]}, {"point": "the products' complex", "molecules": "GeSiH₅O⁻ + SiH₄ + 4 H₂O", "free_energy_at_25_C_kJ_per_mol": {"ωB97M-V": 29.9, "PBE0-D3(BJ)": 40.0, "r²SCAN-D4": 30.7, "LC-ωPBE-D3(BJ)": 36.7, "ωB97M-V in C-PCM": 30.3}, "energy_without_thermal_terms_by_ωB97M-V_kJ_per_mol": -21.1, "centre": "Ge2", "centre's_charge": 0.64, "centre's_neighbours": [{"atoms": "Ge2–Si3", "group": "SiH₄, which leaves", "length_ang": 4.151, "bond_order": 0, "charge": 0.57}, {"atoms": "Ge2–Si1", "group": "SiH₃", "length_ang": 2.401, "bond_order": 0.96, "charge": 0.38}, {"atoms": "Ge2–O4", "group": "O", "length_ang": 1.779, "bond_order": 0.87, "charge": -0.96, "hydrogen_bonds_accepted": 3}, {"atoms": "Ge2–H12", "group": "H", "length_ang": 1.554, "bond_order": 0.92, "charge": -0.12}, {"atoms": "Ge2–H13", "group": "H", "length_ang": 1.555, "bond_order": 0.91, "charge": -0.13}]}], "barrier": {"at_25_C_kJ_per_mol": {"ωB97M-V": 126.3, "PBE0-D3(BJ)": 126.4, "r²SCAN-D4": 131.6, "LC-ωPBE-D3(BJ)": 137.7, "ωB97M-V in C-PCM": 121.4}, "range_over_the_methods_kJ_per_mol": 16.3, "that_range_as_percent_of_ωB97M-V's_barrier": 13, "by_ωB97M-V_it_runs": "from the separate reactants to saddle 1", "its_parts_by_ωB97M-V_kJ_per_mol": {"energy_in_a_vacuum": 32.4, "the_continuum": 45.3, "zero_point_energy": -4.3, "thermal_enthalpy": -1.3, "minus_T_times_entropy": 54.2}, "the_same_rise_by_the_structures'_B3LYP-D4_kJ_per_mol": 125.5}, "rates": [{"celsius": 25, "barrier_by_ωB97M-V_kJ_per_mol": 126.3, "log10_of_the_rate_per_second_with_1_mol_per_L_of_etchant": {"ωB97M-V": -9.3, "PBE0-D3(BJ)": -9.3, "r²SCAN-D4": -10.3, "LC-ωPBE-D3(BJ)": -11.3, "ωB97M-V in C-PCM": -8.5}, "log10_of_the_dilute_rate_constant_from_the_separate_reactants_by_ωB97M-V_L_per_mol_s": -9.3}, {"celsius": 80, "barrier_by_ωB97M-V_kJ_per_mol": 136.4, "log10_of_the_rate_per_second_with_1_mol_per_L_of_etchant": {"ωB97M-V": -7.3, "PBE0-D3(BJ)": -7.2, "r²SCAN-D4": -8.0, "LC-ωPBE-D3(BJ)": -8.9, "ωB97M-V in C-PCM": -6.6}}], "another_path": {"mechanism": "associative: the centre takes a new group, and the bond breaks afterwards", "points": ["the reactants' complex", {"point": "saddle 2", "what": "Between the two ends of its descents, Ge2–O7 forms.", "unstable_mode_per_cm": "54i", "that_mode_mostly_changes": ["Ge2–O7"], "free_energy_at_25_C_kJ_per_mol": {"ωB97M-V": 123.0, "PBE0-D3(BJ)": 123.4, "r²SCAN-D4": 128.5, "LC-ωPBE-D3(BJ)": 133.4, "ωB97M-V in C-PCM": 137.7}, "energy_without_thermal_terms_by_ωB97M-V_kJ_per_mol": 66.0, "centre": "Ge2", "centre's_charge": 0.27, "centre's_neighbours": [{"atoms": "Ge2–Si3", "group": "SiH₃, which leaves", "length_ang": 2.523, "bond_order": 0.83, "charge": 0.24}, {"atoms": "Ge2–Si1", "group": "SiH₃", "length_ang": 2.386, "bond_order": 0.98, "charge": 0.4, "angle_from_the_leaving_atom": 95}, {"atoms": "Ge2–O7", "group": "OH", "length_ang": 2.258, "bond_order": 0.25, "charge": -1.12, "hydrogen_bonds_accepted": 0, "angle_from_the_leaving_atom": 174}, {"atoms": "Ge2–H12", "group": "H", "length_ang": 1.55, "bond_order": 0.91, "charge": -0.12, "angle_from_the_leaving_atom": 95}, {"atoms": "Ge2–H13", "group": "H", "length_ang": 1.546, "bond_order": 0.93, "charge": -0.1, "angle_from_the_leaving_atom": 95}], "other_imaginary_modes_counted_as_real_per_cm": ["19i"]}, {"point": "intermediate 2", "what": "an adduct", "molecules": "GeSi₂H₉O⁻ + 4 H₂O", "free_energy_at_25_C_kJ_per_mol": {"ωB97M-V": 119.8, "PBE0-D3(BJ)": 117.5, "r²SCAN-D4": 122.9, "LC-ωPBE-D3(BJ)": 132.3, "ωB97M-V in C-PCM": 128.7}, "energy_without_thermal_terms_by_ωB97M-V_kJ_per_mol": 63.7, "centre": "Ge2", "centre's_charge": 0.35, "centre's_neighbours": [{"atoms": "Ge2–Si3", "group": "SiH₃, which leaves", "length_ang": 2.61, "bond_order": 0.74, "charge": 0.15}, {"atoms": "Ge2–Si1", "group": "SiH₃", "length_ang": 2.389, "bond_order": 0.97, "charge": 0.38, "angle_from_the_leaving_atom": 91}, {"atoms": "Ge2–O7", "group": "OH", "length_ang": 2.085, "bond_order": 0.36, "charge": -1.07, "hydrogen_bonds_accepted": 0, "angle_from_the_leaving_atom": 173}, {"atoms": "Ge2–H12", "group": "H", "length_ang": 1.555, "bond_order": 0.89, "charge": -0.13, "angle_from_the_leaving_atom": 91}, {"atoms": "Ge2–H13", "group": "H", "length_ang": 1.55, "bond_order": 0.92, "charge": -0.11, "angle_from_the_leaving_atom": 89}]}, {"point": "saddle 3", "what": "Between the two ends of its descents, Ge2–Si3 breaks.", "unstable_mode_per_cm": "75i", "that_mode_mostly_changes": ["Ge2–Si3"], "free_energy_at_25_C_kJ_per_mol": {"ωB97M-V": 119.2, "PBE0-D3(BJ)": 121.1, "r²SCAN-D4": 127.5, "LC-ωPBE-D3(BJ)": 135.2, "ωB97M-V in C-PCM": 118.1}, "energy_without_thermal_terms_by_ωB97M-V_kJ_per_mol": 61.0, "note": "By ωB97M-V, with the thermal terms, it lies under a neighbouring minimum, and so is no barrier from that side.", "centre": "Ge2", "centre's_charge": 0.56, "centre's_neighbours": [{"atoms": "Ge2–Si3", "group": "SiH₃, which leaves", "length_ang": 3.192, "bond_order": 0.27, "charge": -0.19}, {"atoms": "Ge2–Si1", "group": "SiH₃", "length_ang": 2.376, "bond_order": 0.98, "charge": 0.38, "angle_from_the_leaving_atom": 75}, {"atoms": "Ge2–O7", "group": "OH", "length_ang": 1.892, "bond_order": 0.6, "charge": -0.97, "hydrogen_bonds_accepted": 0, "angle_from_the_leaving_atom": 175}, {"atoms": "Ge2–H12", "group": "H", "length_ang": 1.542, "bond_order": 0.92, "charge": -0.12, "angle_from_the_leaving_atom": 82}, {"atoms": "Ge2–H13", "group": "H", "length_ang": 1.538, "bond_order": 0.94, "charge": -0.1, "angle_from_the_leaving_atom": 77}], "other_imaginary_modes_counted_as_real_per_cm": ["13i"]}, "intermediate 1", "saddle 1", "the products' complex"], "barrier_at_25_C_kJ_per_mol": {"ωB97M-V": 126.3, "PBE0-D3(BJ)": 123.4, "r²SCAN-D4": 128.5, "LC-ωPBE-D3(BJ)": 136.6, "ωB97M-V in C-PCM": 137.7}}, "net_reaction": {"about": "That bond's reaction with the neutral reagent, between separate molecules in the continuum with no explicit water, each at 1 mol/L but for water, which is pure. Against eight measured equilibria, ωB97M-V's net reactions are 28 kJ/mol (109%) too favourable for the four in which HF replaces a borate's OH, and 6 (47%) off on average for the rest.", "smiles": "O + [SiH3][GeH2][SiH3] >> [OH][GeH2][SiH3] + [SiH4]", "free_energy_at_25_C_kJ_per_mol": {"ωB97M-V": -3.8, "PBE0-D3(BJ)": 12.1, "r²SCAN-D4": 2.0, "LC-ωPBE-D3(BJ)": 5.4, "CCSD(T)": 4.0, "ωB97M-V in C-PCM": -3.7}, "energy_without_thermal_terms_by_ωB97M-V_kJ_per_mol": 14.4}, "starts_in_the_search": 8522, "series": ["Ge–SiH₃, with H or SiH₃ on the centre, in which what changes is the number of SiH₃ groups on the centre", "Ge(SiH₃)–SiH₃, with H or OH on the centre, in which what changes is the number of OH groups on the centre", "Ge(SiH₃)–SiH₃, with H or F on the centre, in which what changes is the number of F groups on the centre", "MH₂ with two M′H₃ groups, one of which leaves, in which what changes is the elements M and M′", "GeH₂(SiH₃)–SiH₃ with each etchant"], "structures_ang": {"the separate cluster": ["Si -1.481 -1.152 -0.720", "Ge -0.502 0.791 0.270", "Si 1.864 0.550 0.514", "H -1.223 -2.344 0.131", "H -2.951 -0.991 -0.875", "H -0.888 -1.396 -2.061", "H -0.806 2.025 -0.609", "H -1.141 1.042 1.655", "H 2.465 1.764 1.126", "H 2.170 -0.618 1.382", "H 2.494 0.328 -0.813"], "the reactants' complex": ["Si 2.229 -0.524 -0.071", "Ge 0.859 -1.264 -1.886", "Si 0.161 0.506 -3.338", "O -0.056 2.004 2.718", "O -0.318 -2.563 1.756", "O -0.434 2.495 -0.024", "O -1.331 -0.228 2.399", "O -2.170 0.295 0.002", "H 3.277 0.391 -0.599", "H 1.442 0.197 0.953", "H 2.906 -1.683 0.568", "H 1.679 -2.276 -2.722", "H -0.379 -2.026 -1.359", "H -0.194 -0.041 -4.674", "H 1.266 1.485 -3.514", "H -1.023 1.217 -2.794", "H 0.860 1.769 2.926", "H -0.715 -1.665 2.010", "H -0.403 -2.604 0.793", "H -1.041 1.733 -0.160", "H -0.213 2.422 0.932", "H -2.062 -0.340 3.024", "H -0.551 1.110 2.645", "H -1.911 -0.465 -0.539", "H -1.878 0.056 0.953"], "held point 1": ["Si 1.000 0.225 -1.277", "Ge -0.183 1.643 0.247", "Si 3.227 0.416 1.701", "O -2.956 0.541 -2.182", "O -2.012 -1.897 1.477", "O -2.238 -1.941 -1.304", "O -1.652 2.354 -0.649", "O 0.617 -1.602 2.394", "H 0.945 -1.196 -0.860", "H 0.342 0.340 -2.610", "H 2.411 0.656 -1.430", "H -0.868 0.931 1.421", "H 0.618 2.869 0.724", "H 4.258 -0.357 0.881", "H 4.018 0.460 3.008", "H 3.602 1.810 1.208", "H -2.659 0.693 -3.092", "H -1.072 -1.755 1.723", "H -2.031 -1.894 0.494", "H -2.457 -1.041 -1.657", "H -1.424 -2.202 -1.759", "H -1.382 3.080 -1.234", "H -2.479 1.225 -1.641", "H 1.092 -2.443 2.311", "H 1.285 -0.914 2.105"], "intermediate 1": ["Si 1.375 -2.445 1.961", "Ge -0.238 -2.460 0.192", "Si 2.424 0.742 -0.279", "O -0.565 -0.717 -0.298", "O -1.941 0.079 -2.484", "O -0.216 2.249 -2.049", "O -1.969 0.760 1.508", "O -1.702 3.220 0.153", "H 2.738 -2.203 1.428", "H 1.024 -1.378 2.932", "H 1.355 -3.759 2.655", "H 0.224 -3.209 -1.075", "H -1.631 -2.952 0.623", "H 3.043 2.038 -0.792", "H 3.515 -0.205 -0.762", "H 2.879 0.863 1.169", "H 0.300 -0.201 -0.379", "H -1.508 -0.302 -1.676", "H -2.841 0.303 -2.204", "H -0.853 1.547 -2.316", "H 0.476 1.753 -1.557", "H -1.454 0.750 2.329", "H -1.451 0.193 0.880", "H -1.174 2.940 -0.628", "H -1.811 2.392 0.671"], "saddle 1": ["Si 2.361 1.251 1.093", "Ge 1.584 -0.325 -0.533", "Si -0.559 -3.822 -0.080", "O -1.813 0.351 -1.866", "O -0.129 -0.779 -0.176", "O -0.639 2.793 -1.517", "O -1.233 0.307 1.973", "O -1.448 2.978 1.179", "H 1.693 2.566 0.922", "H 2.083 0.748 2.464", "H 3.829 1.447 0.950", "H 2.412 -1.634 -0.497", "H 1.638 0.251 -1.969", "H -1.949 -4.312 0.260", "H -0.284 -4.597 -1.351", "H 0.271 -4.601 0.917", "H -1.670 -0.048 -2.737", "H -0.300 -2.010 -0.140", "H -1.184 -0.135 -1.248", "H 0.314 2.624 -1.554", "H -1.056 1.917 -1.723", "H -0.624 0.165 2.712", "H -0.794 -0.131 1.183", "H -1.142 2.950 0.246", "H -1.362 2.047 1.490"], "the products' complex": ["Si 0.649 -1.490 -2.660", "Ge -0.256 -1.856 -0.466", "Si 2.739 0.417 1.292", "O -1.197 -0.436 0.047", "O -0.348 2.795 1.690", "O -1.192 0.255 2.543", "O -3.691 -0.379 -0.739", "O -0.529 1.862 -0.961", "H -0.445 -1.199 -3.626", "H 1.585 -0.335 -2.664", "H 1.388 -2.687 -3.146", "H -1.173 -3.111 -0.468", "H 0.886 -2.122 0.555", "H 3.446 1.655 1.707", "H 1.800 0.005 2.361", "H 3.736 -0.660 1.070", "H 0.383 1.781 -1.276", "H -0.630 1.947 2.103", "H -0.376 2.585 0.729", "H -0.440 -0.188 2.962", "H -1.181 -0.071 1.575", "H -3.674 0.036 -1.613", "H -2.720 -0.412 -0.452", "H 2.001 0.669 0.034", "H -0.761 0.939 -0.596"], "saddle 2": ["Si -0.351 -1.774 -0.220", "Ge -0.367 -0.544 1.824", "Si 2.068 -0.942 2.348", "O 0.304 2.194 -0.785", "O -3.663 0.462 -1.611", "O -1.245 1.134 -2.757", "O -2.584 -0.189 1.584", "O 2.804 1.061 -1.012", "H -0.129 -3.213 0.099", "H -1.589 -1.681 -1.037", "H 0.792 -1.338 -1.068", "H -0.250 1.001 1.795", "H -0.882 -1.195 3.129", "H 3.051 -0.475 1.308", "H 2.543 -0.267 3.601", "H 2.438 -2.384 2.545", "H 1.210 1.805 -0.844", "H -3.586 -0.470 -1.356", "H -2.788 0.677 -2.015", "H -0.792 0.337 -3.071", "H -0.661 1.493 -2.040", "H -2.762 0.174 0.703", "H -0.026 1.907 0.083", "H 3.515 1.720 -0.978", "H 2.948 0.506 -0.224"], "intermediate 2": ["Si -0.653 -1.710 -0.014", "Ge -0.746 -0.094 1.742", "Si 1.615 -0.802 2.602", "O 1.000 2.076 -0.941", "O -3.171 0.990 -1.706", "O -0.665 1.048 -2.845", "O -2.684 0.530 1.292", "O 3.023 0.196 -0.911", "H -0.477 -3.061 0.592", "H -1.841 -1.776 -0.909", "H 0.540 -1.461 -0.869", "H -0.241 1.357 1.502", "H -1.339 -0.441 3.132", "H 2.806 -0.738 1.673", "H 2.089 0.039 3.759", "H 1.730 -2.202 3.147", "H 1.746 1.429 -0.904", "H -3.511 0.092 -1.836", "H -2.274 0.977 -2.121", "H -0.345 0.151 -3.020", "H -0.047 1.409 -2.158", "H -2.773 0.727 0.342", "H 0.535 1.955 -0.095", "H 2.670 -0.529 -1.451", "H 3.013 -0.161 -0.004"], "saddle 3": ["Si -0.318 -1.815 -0.233", "Ge -1.202 -0.538 1.565", "Si 1.957 -0.541 2.023", "O 0.781 2.101 -0.442", "O -3.619 0.417 -1.180", "O -1.226 1.365 -2.161", "O -3.085 -0.651 1.418", "O 3.088 0.802 -1.256", "H 0.459 -2.972 0.285", "H -1.414 -2.379 -1.081", "H 0.548 -1.010 -1.126", "H -0.982 0.987 1.530", "H -1.067 -1.134 2.976", "H 3.101 -0.696 1.012", "H 2.635 0.516 2.892", "H 2.316 -1.756 2.871", "H 1.618 1.706 -0.784", "H -3.841 -0.321 -1.767", "H -2.744 0.742 -1.509", "H -0.831 0.676 -2.717", "H -0.507 1.616 -1.527", "H -3.347 -0.299 0.541", "H 0.619 1.616 0.387", "H 3.887 1.351 -1.238", "H 3.174 0.217 -0.477"]}, "run_times": ["search by a learned potential (OrbMol-v2) plus a model of solvation (25 atoms): 667 s on 32 vCPUs (AMD EPYC).", "convergence of saddles, with the descents to their ends, by B3LYP-D4 in C-PCM water, in PySCF, 4 runs (25 atoms): 733 to 921 s each on 8 vCPUs (AMD EPYC, Intel Xeon).", "relaxation of the lowest candidates by B3LYP-D4 in C-PCM water, in PySCF, 4 runs (25 atoms): 349 to 1,425 s each on 8 vCPUs (AMD EPYC, Intel Xeon).", "vibrations by B3LYP-D4 in C-PCM water, in PySCF, 8 runs (25 atoms): 506 to 972 s each on 16 vCPUs (AMD EPYC, Intel Xeon).", "def2-TZVPD single points in PySCF, in four functionals in SMD water, and in ωB97M-V also in C-PCM and a vacuum, 14 runs (3 to 25 atoms): 18 to 909 s each on 4 vCPUs (AMD EPYC, Intel Xeon).", "search by a learned potential (OrbMol-v2) plus a model of solvation, 2 runs (11 to 14 atoms): 19 to 384 s each on 16 vCPUs (AMD EPYC).", "relaxation of the lowest candidates by B3LYP-D4 in C-PCM water, in PySCF, 5 runs (3 to 14 atoms): 15 to 130 s each on 4 vCPUs (AMD EPYC).", "vibrations by B3LYP-D4 in C-PCM water, in PySCF, 5 runs (3 to 14 atoms): 7 to 258 s each on 4 vCPUs (AMD EPYC, Intel Xeon).", "search by a learned potential (OrbMol-v2) plus a model of solvation, with no result as it stopped with an error: 64 s on 16 vCPUs (AMD EPYC).", "search by a learned potential (OrbMol-v2) plus a model of solvation, 3 runs (3 to 9 atoms): 10 to 30 s each on 4 vCPUs (AMD EPYC)."]}